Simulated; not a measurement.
{"formula": "BaSrMnCu2As2O2", "space_group": "I4mm", "property": "relaxed structure and formation energy", "method": {"name": "r²SCAN", "program": "dft", "known_error": "On magnetic metals in our tests, it missed measured formation enthalpies by 0.08 eV per atom and volumes by 2% on average. Its competing phases and elements may have used any of our builds. Put on one zero, their energies agreed within 0.13 meV per atom in nine of ten, but about one magnetic run in fifty ended in another state."}, "notes": ["A learned potential took the relaxation's first steps, and DFT finished it. No distortion of lower symmetry was looked for, except any that an order of spins or orbitals brings, so the crystal may be unstable against one.", "The hull is built from a list of measured and predicted phases of these elements, in the same method. Most of those were relaxed by a learned potential and then loosely by DFT, which in a few left the potential's cell as it was.", "In our tests the cohesive energies of 22 transition metals missed by 0.4 eV per atom on average, and a compound carries its elements' errors in proportion.", "The states at the Fermi level are averaged over about 0.1 eV.", "A label such as As1 counts that element's sites, in the structure's order.", "Our list of phases has no other structure of this formula, so none was compared.", "r²SCAN can give a metal moments that are too large, or that the real one lacks, and can choose the wrong order."], "structure": {"cell": {"a": 4.087, "c": 18.582}, "sites": [["Ba", "2a", 0, 0, 0], ["Sr", "2a", 0, 0, 0.1901], ["Mn", "2a", 0, 0, 0.6081], ["Cu", "4b", 0, 0.5, 0.338], ["As", "2a", 0, 0, 0.4098], ["As", "2a", 0, 0, 0.7648], ["O", "4b", 0, 0.5, 0.1028]], "relaxed_in": "r²SCAN", "before_relaxation": {"source": "a calculated one from the Open Quantum Materials Database", "space_group": "I4mm", "cell": {"a": 4.155, "c": 18.396}, "sites": [["Ba", "2a", 0, 0, 0], ["Sr", "2a", 0, 0, 0.1905], ["Mn", "2a", 0, 0, 0.6063], ["Cu", "4b", 0, 0.5, 0.3405], ["As", "2a", 0, 0, 0.4123], ["As", "2a", 0, 0, 0.7686], ["O", "4b", 0, 0.5, 0.1031]]}}, "values": {"formation_energy_eV_per_atom": -1.471, "energy_above_hull_meV_per_atom": 15, "cohesive_energy_eV_per_atom": 4.39, "band_gap_eV": 0.0, "states_at_fermi_level_per_eV_per_atom": 0.29, "unenhanced_sommerfeld_coefficient_mJ_per_K2_per_mol_of_atoms": 0.68, "density_g_per_cm3": 6.3, "volume_Å3_per_atom": 17.25, "magnetic_order": "ferromagnetic", "kind_of_order_is_decided_in_this_method": true, "net_moment_μB_per_formula_unit": 3.92, "dimensions_of_bonding": 3, "is_polar": true, "nearest_neighbours_Å": {"Mn–O": 2.05, "Cu–As": 2.44, "Sr–O": 2.61, "Ba–O": 2.8}, "neighbours": {"Ba": "4 O at 2.80 Å and 4 As at 3.34 Å [distorted BaO₄As₄ square antiprism]", "Sr": "4 O at 2.61 Å and 4 As at 3.21 Å", "Mn": "4 O at 2.05 Å and 1 As at 2.91 Å [MnO₄As square pyramid]", "Cu": "4 As (2 at 2.44 and 2 at 2.45 Å) and 4 Cu at 2.89 Å [CuAs₄ tetrahedron, angles 108 to 114°]", "As1": "4 Cu at 2.44 Å and 4 Ba at 3.34 Å", "As2": "4 Cu at 2.45 Å, 1 Mn at 2.91 Å and 4 Sr at 3.21 Å", "O": "2 Mn at 2.05 Å (175° apart), 2 Sr at 2.61 Å and 2 Ba at 2.80 Å"}, "shortest_distances_of_other_pairs_Å": {"Sr–Mn": 3.27, "Sr–Cu": 3.42, "Ba–Mn": 3.52, "Ba–Sr": 3.53, "Ba–Cu": 3.64}, "lowest_mixture_of_other_formulas": [{"formula": "Sr4Mn2O7", "space_group": "P2_1/c", "share_of_atoms": 0.361, "formation_energy_eV_per_atom": -2.765, "structure_is_by_analogy": true}, {"formula": "Ba2Cu3As4", "space_group": "Ibam", "share_of_atoms": 0.3, "formation_energy_eV_per_atom": -0.692, "structure_is_by_analogy": true}, {"formula": "BaCu8As4", "space_group": "I4/m", "share_of_atoms": 0.144, "formation_energy_eV_per_atom": -0.274, "structure_is_from": "the Materials Project"}, {"formula": "BaMn2As2", "space_group": "I4/mmm", "share_of_atoms": 0.111, "formation_energy_eV_per_atom": -0.992}, {"formula": "Ba2Mn2O5", "space_group": "Ama2", "share_of_atoms": 0.05, "formation_energy_eV_per_atom": -2.591, "structure_is_from": "our own calculations"}, {"formula": "Cu", "share_of_atoms": 0.033}], "energy_above_that_mixture_meV_per_atom": 15}, "notes_on_the_results": {"notes": ["Through its 4 As and 4 O, Ba shares faces with 4 Ba and 1 Sr, edges with 4 Mn and 4 Cu, and corners with 4 Ba, 4 Sr and 8 Cu. Through its 4 As and 4 O, Sr shares faces with 1 Ba, 4 Sr and 4 Mn, edges with 4 Cu, and corners with 4 Ba, 4 Sr and 8 Cu. Through its 1 As and 4 O, Mn shares faces with 4 Sr, edges with 4 Ba, and corners with 4 Mn (Mn–O–Mn 175°) and 4 Cu. Through its 4 As, Cu shares edges with 2 Ba, 2 Sr and 4 Cu, and corners with 4 Ba, 4 Sr, 2 Mn and 4 Cu (Cu–As–Cu 113 to 114°).", "The formation energy is relative to bcc Ba, fcc Sr (ferromagnetic in r²SCAN, unlike the real metal; the moments lower that metal by about 8 meV per Sr atom), antiferromagnetic δ-Mn (lower in r²SCAN than its usual form), fcc Cu, black As (not its usual form) and O₂ molecules."]}, "run_times": {"relaxation_and_ground_state": ["The learned potential PET-OMat, first guess at the structure, which DFT may not use (9 atoms): 8 s on 4 vCPUs (AMD EPYC).", "r²SCAN single point, 5 runs (9 atoms, spin-polarised): from 15 s (64 k-points) to 46 s (576 k-points) on 4 vCPUs (AMD EPYC), summing to 2.6 min.", "r²SCAN single point, 5 runs (spin-polarised): from 23 s (18 atoms, 288 k-points) to 1.7 min (36 atoms, 144 k-points, light settings) on 16 vCPUs (AMD EPYC), summing to 4.1 min.", "r²SCAN relaxation (9 atoms, 243 k-points, spin-polarised, 6 steps): 17 s on 16 vCPUs (AMD EPYC).", "r²SCAN single point with band energies (9 atoms, 576 k-points, bands at 157 k-points, spin-polarised): 27 s on 16 vCPUs (AMD EPYC).", "Together these used 88 vCPU-minutes."]}}